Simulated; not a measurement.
{"formula": "CrSnO(BO3)", "space_group": "Pnma", "property": "lattice thermal conductivity", "of": {"temperature_K": 600}, "method": {"name": "the phonons' Boltzmann equation with three-phonon, four-phonon and isotope scattering but none by spins, and wave-like tunnelling between branches, on forces from r²SCAN+U", "program": "The DFT code, phono3py 4.13 and FourPhonon 1.3, with our own scripts for the force constants", "known_error": "In our test of r²SCAN near 300 K on 44 crystals that are bonded in three dimensions, it lay typically 13% above single crystals' measured values and 50% above polycrystals', and one in ten was off by a factor of 2. None of those was a metal or a magnet, or held hydrogen."}, "notes": ["The crystal is taken as perfectly ordered, and any mixing of its elements on one kind of site, as in a solid solution, would usually lower the conductivity, and greatly if their masses differ widely.", "The conductivity is a mean over directions, for the perfect lattice as it is at 0 K, whether or not that survives to this temperature.", "The force constants were fitted to the forces in 50 randomly displaced supercells, with Born charges found by perturbation theory with PBEsol+U, on the crystal as relaxed in that, with a U of 2.8 eV on Cr.", "The forces are those of the antiferromagnetic state that was calculated, at 0 K. Heat that the spins carry is left out, and so is their scattering of phonons. That scattering would lower the lattice's part, above all where the spins are disordered. In our test at 300 K, MnF₂, MnO and MnTe, and NiO and Fe₂O₃ with a U, came out at 0.7 to 1.4 times their measured conductivities, but Cr₂O₃ at 3.4 times.", "The strongest bonds set the cubic forces' share, which says little of a loosely held atom.", "The carriers' medians are weighted by the heat that each mode carries, and that of the free path needn't be the product of the other two. These medians follow whichever modes still carry the heat, so more scattering can raise them.", "Branches are counted from the lowest at each wavevector.", "The phonons' mesh has 175 wavevectors, and a listed mode's share of the heat is that of all its equivalent wavevectors together. The modes nearest Γ also stand for the longer waves that the mesh misses, so their shares, and those of the lowest frequencies, depend on the mesh.", "Tunnelling between branches is in the conductivity, and is left out of the shares of the heat and of the medians.", "An element's sites are numbered in the order in which the structure lists them.", "The heat capacity and the diffusivity too are the vibrations' alone.", "Wavevectors q are in the reciprocal axes of the conventional cell.", "The values leave out spin–orbit coupling.", "The remaining notes are on the crystal's structure and ground state.", "In our tests on oxides, the gap in r²SCAN with a U missed measured ones by 0.5 eV on average, and was about as often too wide as too narrow.", "r²SCAN+U can choose the wrong magnetic order, or give one to a crystal that really has none."], "structure": {"cell": {"a": 7.255, "b": 5.869, "c": 7.888}, "sites": [["Cr", "4a", 0, 0, 0], ["Sn", "4c", 0.092, 0.25, 0.3607], ["B", "4c", 0.2792, 0.25, 0.7705], ["O", "4c", 0.1642, 0.25, 0.9091], ["O", "4c", 0.3978, 0.25, 0.3676], ["O", "8d", 0.162, 0.5469, 0.2012]], "relaxed_in": "r²SCAN+U (U = 1 eV on Cr)", "starting_structure": "a guess, made by putting other elements into another crystal's structure, and relaxing or resizing it with learned potentials"}, "values": {"conductivity_W_per_m_K": 4.6, "conductivity_by_axis_W_per_m_K": {"a": 3.6, "b": 5.8, "c": 4.2}, "isotopically_pure_conductivity_W_per_m_K": 4.6, "conductivity_in_100_nm_grains_W_per_m_K": 3.0, "conductivity_by_axis_within_one_100_nm_grain_W_per_m_K": {"a": 2.5, "b": 3.9, "c": 2.7}, "frequency_below_which_heat_is_carried_in_100_nm_grains_cm-1": {"50%": 68, "90%": 232}, "percent_of_heat_by_the_lowest_three_branches_in_100_nm_grains": 73, "lattice_thermal_diffusivity_mm2_per_s": 1.5, "isochoric_heat_capacity_MJ_per_m3_K": 3.0, "heat_carriers": {"median_free_path_nm": 49, "median_speed_km_per_s": 3.2, "median_lifetime_ps": 14, "percent_of_heat_capacity_that_carries_half_the_heat": 0.45}, "frequency_below_which_heat_is_carried_cm-1": {"50%": 53, "90%": 165}, "percent_of_heat_by_frequency_cm-1": {"0 to 50": 40, "50 to 100": 45, "100 to 150": 3, "150 to 200": 4, "200 to 250": 1, "250 to 300": 2, "over 300": 4}, "percent_of_heat_by_branch": {"1": 34, "2": 27, "3": 21, "4": 2, "5": 1, "6": 0, "7 to 84": 14}, "modes_that_carry_the_most_heat": [{"branch": 1, "at": "q = (1/5, 1/7, 1/5)", "equivalent_wavevectors": 8, "frequency_cm-1": 43, "speed_km_per_s": 3.3, "lifetime_ps": 21, "percent_of_heat": 4.4}, {"branch": 3, "at": "q = (0, 0, 1/5)", "equivalent_wavevectors": 2, "frequency_cm-1": 43, "speed_km_per_s": 4.8, "lifetime_ps": 30, "percent_of_heat": 4.3}, {"branch": 1, "at": "q = (0, 1/7, 1/5)", "equivalent_wavevectors": 4, "frequency_cm-1": 36, "speed_km_per_s": 3.1, "lifetime_ps": 40, "percent_of_heat": 4.1}, {"branch": 3, "at": "q = (0, 1/7, 0)", "equivalent_wavevectors": 2, "frequency_cm-1": 52, "speed_km_per_s": 5.8, "lifetime_ps": 21, "percent_of_heat": 4.1}, {"branch": 2, "at": "q = (0, 0, 1/5)", "equivalent_wavevectors": 2, "frequency_cm-1": 35, "speed_km_per_s": 3.9, "lifetime_ps": 36, "percent_of_heat": 3.4}, {"branch": 2, "at": "q = (0, 1/7, 0)", "equivalent_wavevectors": 2, "frequency_cm-1": 35, "speed_km_per_s": 4.1, "lifetime_ps": 34, "percent_of_heat": 3.4}, {"branch": 2, "at": "q = (1/5, 0, 1/5)", "equivalent_wavevectors": 4, "frequency_cm-1": 48, "speed_km_per_s": 3.2, "lifetime_ps": 27, "percent_of_heat": 3.1}, {"branch": 1, "at": "q = (1/5, 0, 0)", "equivalent_wavevectors": 2, "frequency_cm-1": 36, "speed_km_per_s": 3.6, "lifetime_ps": 34, "percent_of_heat": 3.1}], "heat_capacity_weighted_anharmonic_linewidth_percent_of_frequency": 2.6, "cubic_forces_at_classical_thermal_displacements_percent_of_harmonic": 19, "four_phonon_percent_of_heat_carrying_phonons_scattering": 8, "tunnelling_percent_of_conductivity": 10}, "ground_state": {"method": "r²SCAN+U", "program": "dft", "energy_above_hull_meV_per_atom": 0, "magnetic_order": "antiferromagnetic"}, "notes_on_the_results": {"notes": ["The conductivity would be 9% higher without four-phonon scattering, and unchanged in the relaxation-time approximation.", "Our own correction for the longest sound waves, which phono3py's mesh samples poorly, gives 19% of the conductivity.", "The grains' walls are taken to scatter every phonon. The conductivity in grains includes 0.44 W/(m K) of tunnelling, which was calculated again with the walls' scattering added to the modes' widths. The values by axis within one grain include tunnelling.", "Tunnelling isn't calculated again for the mean values without four-phonon scattering and with one isotope of each element, but is held at 0.44 W/(m K).", "By the fitted force constants, the lowest optical mode at Γ is 87 cm⁻¹, moving the atoms mostly along a, with 90% of its kinetic energy on Sn; and the lowest mode of the waves that double the cell, at q = (1/2, 0, 1/2), is 55 cm⁻¹, with 46% of its kinetic energy on Sn, 27% on Cr and 25% on O (11% on O3). A mode can be low because its atoms are heavy, so these shares needn't show which atom is held most loosely.", "A separate calculation of its harmonic spectrum, by frozen waves, found no imaginary mode at its own wavevectors."]}, "run_times": {"this_property": ["Drawing of randomly displaced supercells: 2 s on 4 vCPUs (Intel Xeon).", "r²SCAN+U single point, 54 runs (spin-polarised): from 13 s (112 atoms, 2 k-points) to 1.7 min (140 atoms, 2×2×2 k-mesh) on 16 vCPUs (AMD EPYC), summing to 34 min.", "PBEsol+U single point (28 atoms, 36 k-points, spin-polarised): 22 s on 4 vCPUs (AMD EPYC).", "PBEsol+U single point (28 atoms, 120 k-points, spin-polarised): 22 s on 16 vCPUs (AMD EPYC).", "PBEsol+U relaxation (28 atoms, 36 k-points, spin-polarised, 6 steps): 17 s on 16 vCPUs (AMD EPYC).", "PBEsol+U single point with band energies, 5 runs (28 atoms, 120 k-points, spin-polarised): from 22 s (bands at 15 k-points) to 40 s (bands at 73 k-points) on 16 vCPUs (AMD EPYC), summing to 2.3 min.", "PBEsol+U DFPT permittivity and Born charges with their ground state (28 atoms, 48 k-points, further k-points of its own for the field's response, spin-polarised): 72 s on 16 vCPUs (AMD EPYC).", "phono3py and FourPhonon, phonon Boltzmann transport with three-phonon scattering and randomly sampled four-phonon processes, after a fit of force constants to given forces (28 atoms, 175 three-phonon q-points): 6.2 min on 16 vCPUs (AMD EPYC).", "Together these used 12 vCPU-hours."]}}